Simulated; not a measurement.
{"formula": "C13H18N2O", "space_group": "P2_1", "property": "spin–orbit splittings at the band edges", "method": {"name": "r²SCAN with spin–orbit coupling", "program": "dft", "known_error": "In our tests on 11 semiconductors with no atom heavier than tellurium, r²SCAN's split-off energies were typically 5% under the measured ones (in Carrier and Wei, arXiv:cond-mat/0403409), while its gaps are usually too narrow, and its spin splittings have had only one test against measurement (Sakano et al., arXiv:1205.3005)."}, "notes": ["The bands, and so the gap, were made self-consistent with spin–orbit coupling, with no atom moved.", "Coordinates of k are in the reciprocal axes of the conventional cell.", "The remaining notes are on the crystal's structure and ground state.", "In a crystal of molecules, the gap in r²SCAN+rVV10 was typically 35 to 45% narrower than by G₀W₀ in our tests."], "structure": {"cell": {"a": 5.859, "b": 6.782, "c": 13.863, "beta": 95.72}, "sites": [["C", "2a", 0.0135, -0.0046, 0.141], ["C", "2a", 0.0467, 0.5, 0.7526], ["C", "2a", 0.068, 0.8617, 0.4121], ["C", "2a", 0.1034, 0.3237, 0.3075], ["C", "2a", 0.1262, 0.8922, 0.3177], ["C", "2a", 0.178, 0.8859, 0.9155], ["C", "2a", 0.2008, 0.5202, 0.9284], ["C", "2a", 0.216, 0.7653, 0.4809], ["C", "2a", 0.2926, 0.9494, 0.8264], ["C", "2a", 0.3048, 0.7902, 0.7491], ["C", "2a", 0.338, 0.8244, 0.2941], ["C", "2a", 0.4277, 0.6985, 0.4566], ["C", "2a", 0.4878, 0.7289, 0.3635], ["H", "2a", -0.007, 0.8717, 0.8987], ["H", "2a", 0.0957, 0.4155, 0.5687], ["H", "2a", 0.0788, 0.8496, 0.1248], ["H", "2a", 0.0516, 0.4511, 0.3485], ["H", "2a", 0.1464, 0.1041, 0.1301], ["H", "2a", 0.166, 0.7402, 0.5532], ["H", "2a", 0.1783, 0.3813, 0.2433], ["H", "2a", 0.2004, 0.0791, 0.7959], ["H", "2a", 0.2088, 0.4191, 0.7521], ["H", "2a", 0.2062, 1.0007, 0.9705], ["H", "2a", 0.2394, 0.2474, 0.3523], ["H", "2a", 0.3791, 0.8581, 0.6875], ["H", "2a", 0.3887, 0.8445, 0.2216], ["H", "2a", 0.3472, 0.1782, 0.6555], ["H", "2a", 0.4253, 0.675, 0.7761], ["H", "2a", 0.4241, 0.7142, 0.9963], ["H", "2a", 0.4682, 0.9985, 0.8489], ["H", "2a", 0.4558, 0.1221, 0.4903], ["O", "2a", 0.3125, 0.3718, 0.9565], ["N", "2a", 0.0909, 0.6938, 0.7133], ["N", "2a", 0.2683, 0.702, 0.9571]], "relaxed_in": "r²SCAN+rVV10", "starting_structure": "a measured one from the Crystallography Open Database"}, "values": {"r²SCAN_gap_without_the_coupling_eV": 3.42, "r²SCAN_gap_with_the_coupling_eV": 3.42, "valence_top_at": "zone-boundary point k = (0, 0, 0.5)", "conduction_bottom_at": "near k = (0.42, 0, −0.5)", "valence_spin_splitting_meV": 0, "valence_spin_splitting_coefficient_α_eV_Å": "under 0.05", "conduction_spin_splitting_meV": 0}, "ground_state": {"method": "r²SCAN+rVV10", "program": "dft", "energy_above_hull_meV_per_atom": 138, "magnetic_order": "none"}, "notes_on_the_results": {"notes": ["Without the coupling, neither edge is a threefold level that lies clear of the other bands, so no split-off energy is given.", "Spins at the valence edge: the band's two branches lie within 1 meV of each other. Near the zone-boundary point k = (0, 0, 0.5) they have no splitting that is linear in k, or one with a coefficient under 0.05 eV Å.", "Spins at the conduction edge: the band's two branches lie within 1 meV of each other. The edge lies 0.090 Å⁻¹ from the zone-boundary point k = (0.5, 0, −0.5), where time reversal makes them meet, and 4.0 meV lower than the band there. That is more than the splitting, so the edge has been moved by something else, and no linear coefficient describes it.", "The remaining notes are on the crystal's structure and ground state.", "Its volume ends 5% smaller than in the measured structure from which it began. The calculation leaves out thermal and zero-point expansion."]}, "run_times": {"this_property": ["r²SCAN single point, 2 runs (68 atoms): 13 s (24 k-points) and 21 s (72 k-points) on 16 vCPUs (Intel Xeon).", "r²SCAN single point with band energies, 3 runs (68 atoms, 24 k-points): from 18 s (bands at 10 k-points) to 41 s (bands at 56 k-points) on 16 vCPUs (Intel Xeon), summing to 97 s.", "r²SCAN+SOC single point with band energies (68 atoms, 24 k-points, with a search for the band edges over many further k-points): 3.7 min on 16 vCPUs (Intel Xeon).", "Together these used 95 vCPU-minutes."]}}